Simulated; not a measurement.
{"material": "Pt(111) on RuO₂(100) (rutile structure)", "family": "metal films on metallic oxides", "design": {"metal": "Pt(111)", "substrate": "RuO2(100)"}, "interface": "Pt(111) on RuO₂(100) (rutile structure)", "metal_structure": "fcc", "model": "A clean film on a clean face, at 0 K. It is strained to a common cell with at least six of its atoms to a layer, and never to a smaller one or a multiple of that, even where the two lattices match, so it usually meets the face at many different sites. The work of adhesion is the work to part them, or twice the metal's surface energy if that is less. The contact angle follows from it by the Young–Dupré equation.", "method": "r²SCAN+rVV10 with PAW at 450 eV, in the DFT code. The learned potential PET-MAD searched for the face's reconstruction and the film's placing, and DFT relaxed the lowest that it found, with the ceramic's lower half held and the film's outer layers rigid. There is no dipole correction. Each material's crystal and surface energy, and an insulator's band edges, were calculated once beforehand, and aren't among this design's timed runs.", "check_against_measurements": {"summary": "No measurement of wetting was found for these crystals, so the values are unchecked. On insulating oxides and halides, the same method's changes were 0.73 J/m² off, against 0.84 for predicting none.", "properties": {}}, "caution": "Some of these results are doubtful; see the notes after them.", "work_of_adhesion_J_per_m2": 1.89, "work_to_part_J_per_m2": 1.89, "work_to_part_before_sides_relax_J_per_m2": 2.76, "work_to_part_by_PET_MAD_J_per_m2": 1.23, "contact_angle_degrees": 96, "metal_surface_energy_J_per_m2": 2.1, "ceramic_surface_energy_mean_of_both_faces_J_per_m2": 2.04, "first_layer_above_highest_ceramic_atom_angstrom": 1.68, "first_layer_to_nearest_ceramic_atom": {"Pt–O": {"least_angstrom": 1.98, "mean_angstrom": 2.41}, "Pt–Ru": {"least_angstrom": 2.55, "mean_angstrom": 2.93}}, "in_the_top_angstrom_of_a_cell_of_the_bare_face": "1 O and 1 Ru", "area_angstrom2": 69.3, "film_principal_strains": [0.0586, -0.0187], "angle_as_laid_between_film_shortest_in_plane_bond_and_face_shortest_repeat_degrees": 17.7, "k_mesh": [4, 3, 1], "crystals": ["RuO₂ is indexed in P42/mnm, with a = 4.467 Å, c = 3.104 Å, as DFT relaxed it. It started from the Crystallography Open Database's entry 9007541, which PET-MAD relaxed first."], "structure_relaxed_by_PET_MAD": {"cell_angstrom": [[-4.467, -6.208, 0.0], [8.934, -3.104, 0.0], [0.0, 0.0, 28.012]], "elements": ["O", "O", "O", "O", "O", "Ru", "Ru", "Ru", "Ru", "Ru", "O", "O", "O", "O", "O", "O", "O", "O", "O", "O", "Ru", "Ru", "Ru", "Ru", "Ru", "O", "O", "O", "O", "O", "O", "O", "O", "O", "O", "Ru", "Ru", "Ru", "Ru", "Ru", "O", "O", "O", "O", "O", "O", "O", "O", "O", "O", "Ru", "Ru", "Ru", "Ru", "Ru", "O", "O", "O", "O", "O", "Pt", "Pt", "Pt", "Pt", "Pt", "Pt", "Pt", "Pt", "Pt", "Pt", "Pt", "Pt", "Pt", "Pt", "Pt", "Pt", "Pt", "Pt", "Pt", "Pt", "Pt", "Pt", "Pt", "Pt", "Pt", "Pt", "Pt", "Pt", "Pt", "Pt", "Pt", "Pt", "Pt", "Pt", "Pt", "Pt", "Pt", "Pt", "Pt", "Pt"], "positions_angstrom": [[1.615, -6.206, 5.5], [-2.852, -6.206, 5.5], [1.615, -3.102, 5.5], [6.082, -6.206, 5.5], [6.082, -3.102, 5.5], [2.159, -4.654, 6.453], [-2.308, -4.654, 6.453], [2.159, -1.551, 6.453], [6.626, -4.654, 6.453], [2.159, -7.758, 6.453], [3.14, -6.207, 7.292], [-1.327, -6.207, 7.292], [3.14, -3.103, 7.292], [-1.327, -3.103, 7.292], [7.607, -3.103, 7.292], [0.869, -4.655, 7.823], [5.336, -7.759, 7.823], [0.869, -1.552, 7.823], [5.336, -4.655, 7.823], [0.869, -7.759, 7.823], [4.467, -6.207, 8.686], [0.0, -6.207, 8.686], [4.467, -3.104, 8.686], [-0.0, -3.104, 8.686], [4.467, -9.311, 8.686], [3.598, -4.656, 9.564], [-0.869, -4.656, 9.564], [3.598, -1.552, 9.564], [-0.869, -1.552, 9.564], [3.598, -7.76, 9.564], [1.35, -6.209, 10.096], [-3.124, -6.214, 10.104], [1.341, -3.103, 10.108], [5.817, -6.21, 10.102], [5.816, -3.103, 10.105], [2.245, -4.656, 10.965], [-2.224, -4.665, 10.962], [2.241, -1.555, 10.971], [6.717, -4.654, 10.966], [2.245, -7.753, 10.969], [3.166, -6.193, 11.74], [-1.314, -6.223, 11.763], [3.155, -3.097, 11.784], [-1.316, -3.112, 11.766], [7.608, -3.097, 11.792], [0.915, -4.678, 12.403], [5.401, -7.78, 12.43], [0.93, -1.547, 12.468], [5.416, -4.655, 12.412], [0.94, -7.747, 12.421], [4.471, -6.21, 13.184], [-0.036, -6.209, 13.191], [4.467, -3.102, 13.189], [-0.045, -3.14, 13.203], [8.91, -3.104, 13.226], [3.504, -4.642, 13.909], [-1.081, -4.716, 13.891], [3.54, -1.585, 14.1], [-1.018, -1.6, 13.931], [3.38, -7.67, 13.86], [0.285, -7.43, 15.763], [1.192, -4.781, 15.758], [-2.426, -8.294, 15.682], [3.006, -7.19, 15.765], [-0.674, -10.466, 15.841], [4.952, -9.086, 15.749], [5.591, -6.249, 15.711], [1.86, -9.675, 15.805], [7.49, -8.19, 15.828], [3.823, -11.578, 15.797], [-0.9, -8.675, 18.012], [0.01, -5.794, 18.049], [-3.566, -9.186, 17.933], [1.747, -7.966, 18.01], [2.661, -5.278, 18.036], [3.581, -10.103, 18.06], [4.511, -7.408, 18.05], [0.863, -10.806, 18.058], [6.33, -9.536, 18.0], [7.172, -6.68, 18.051], [-2.033, -9.755, 20.246], [-1.14, -6.962, 20.246], [-0.246, -4.168, 20.246], [0.647, -9.134, 20.246], [1.54, -6.341, 20.246], [2.434, -11.307, 20.246], [3.327, -8.514, 20.246], [4.221, -5.72, 20.246], [5.114, -10.686, 20.246], [6.007, -7.893, 20.246], [0.349, -7.479, 22.512], [1.243, -4.686, 22.512], [-2.331, -8.1, 22.512], [3.029, -6.858, 22.512], [-0.544, -10.272, 22.512], [4.816, -9.031, 22.512], [5.71, -6.237, 22.512], [2.136, -9.652, 22.512], [7.496, -8.41, 22.512], [3.923, -11.824, 22.512]]}, "structure_relaxed_by_DFT": {"cell_angstrom": [[-4.467, -6.208, 0.0], [8.934, -3.104, 0.0], [0.0, 0.0, 28.012]], "elements": ["O", "O", "O", "O", "O", "Ru", "Ru", "Ru", "Ru", "Ru", "O", "O", "O", "O", "O", "O", "O", "O", "O", "O", "Ru", "Ru", "Ru", "Ru", "Ru", "O", "O", "O", "O", "O", "O", "O", "O", "O", "O", "Ru", "Ru", "Ru", "Ru", "Ru", "O", "O", "O", "O", "O", "O", "O", "O", "O", "O", "Ru", "Ru", "Ru", "Ru", "Ru", "O", "O", "O", "O", "O", "Pt", "Pt", "Pt", "Pt", "Pt", "Pt", "Pt", "Pt", "Pt", "Pt", "Pt", "Pt", "Pt", "Pt", "Pt", "Pt", "Pt", "Pt", "Pt", "Pt", "Pt", "Pt", "Pt", "Pt", "Pt", "Pt", "Pt", "Pt", "Pt", "Pt", "Pt", "Pt", "Pt", "Pt", "Pt", "Pt", "Pt", "Pt", "Pt", "Pt"], "positions_angstrom": [[1.615, -6.206, 5.5], [-2.852, -6.206, 5.5], [1.615, -3.102, 5.5], [6.082, -6.206, 5.5], [6.082, -3.102, 5.5], [2.159, -4.654, 6.453], [-2.308, -4.654, 6.453], [2.159, -1.551, 6.453], [6.626, -4.654, 6.453], [2.159, -7.758, 6.453], [3.14, -6.207, 7.292], [-1.327, -6.207, 7.292], [3.14, -3.103, 7.292], [-1.327, -3.103, 7.292], [7.607, -3.103, 7.292], [0.869, -4.655, 7.823], [5.336, -7.759, 7.823], [0.869, -1.552, 7.823], [5.336, -4.655, 7.823], [0.869, -7.759, 7.823], [4.467, -6.207, 8.686], [0.0, -6.207, 8.686], [4.467, -3.104, 8.686], [0.0, -3.104, 8.686], [4.467, -9.311, 8.686], [3.598, -4.656, 9.564], [-0.869, -4.656, 9.564], [3.598, -1.552, 9.564], [-0.869, -1.552, 9.564], [3.598, -7.76, 9.564], [1.352, -6.2, 10.071], [-3.134, -6.225, 10.094], [1.35, -3.092, 10.08], [5.809, -6.21, 10.085], [5.805, -3.103, 10.1], [2.259, -4.645, 10.925], [-2.246, -4.668, 10.945], [2.237, -1.56, 10.963], [6.706, -4.661, 10.951], [2.22, -7.738, 10.959], [3.17, -6.186, 11.693], [-1.312, -6.215, 11.72], [3.176, -3.095, 11.744], [-1.317, -3.136, 11.726], [7.582, -3.094, 11.759], [0.965, -4.671, 12.315], [5.374, -7.802, 12.38], [0.95, -1.596, 12.464], [5.43, -4.652, 12.395], [0.938, -7.717, 12.425], [4.469, -6.209, 13.134], [-0.046, -6.112, 13.174], [4.478, -3.074, 13.18], [-0.071, -3.273, 13.229], [8.894, -3.159, 13.153], [3.431, -4.632, 13.777], [-1.344, -4.734, 13.78], [3.501, -1.51, 13.975], [-1.028, -1.682, 13.803], [3.342, -7.671, 13.745], [0.062, -7.37, 15.696], [0.951, -4.685, 15.57], [-2.632, -8.258, 15.624], [2.816, -7.176, 15.605], [-0.904, -10.423, 15.706], [4.742, -9.082, 15.671], [5.403, -6.194, 15.623], [1.652, -9.619, 15.664], [7.262, -8.191, 15.72], [3.584, -11.566, 15.701], [-1.077, -8.637, 17.881], [-0.18, -5.769, 17.917], [-3.764, -9.202, 17.852], [1.566, -7.924, 17.883], [2.476, -5.244, 17.862], [3.373, -10.082, 17.92], [4.3, -7.372, 17.907], [0.678, -10.766, 17.924], [6.126, -9.521, 17.872], [6.964, -6.657, 17.913], [-2.222, -9.739, 20.087], [-1.329, -6.945, 20.087], [-0.436, -4.152, 20.087], [0.458, -9.118, 20.087], [1.351, -6.325, 20.087], [2.244, -11.291, 20.087], [3.138, -8.497, 20.087], [4.031, -5.704, 20.087], [4.925, -10.67, 20.087], [5.818, -7.876, 20.087], [0.16, -7.463, 22.353], [1.053, -4.669, 22.353], [-2.52, -8.083, 22.353], [2.84, -6.842, 22.353], [-0.734, -10.256, 22.353], [4.627, -9.015, 22.353], [5.52, -6.221, 22.353], [1.947, -9.635, 22.353], [7.307, -8.394, 22.353], [3.733, -11.808, 22.353]]}, "notes_on_the_results": {"known_limit": "There is no Hubbard U, and no spin unless the metal is a magnet, so the oxide's metal ions at the cut face may be poorly described. "}, "run_times": ["search of a film's placings with PET-MAD (100 atoms): 49 s on 16 vCPUs (AMD EPYC).", "r²SCAN+rVV10 relaxation of a slab, 5 runs (40 to 100 atoms): 43 to 624 s each on 16 vCPUs (AMD EPYC)."]}